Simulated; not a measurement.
{"formula": "InSbO4", "space_group": "Cmmm", "property": "lattice thermal conductivity", "of": {"temperature_K": 600}, "method": {"name": "the phonons' Boltzmann equation with three-phonon, four-phonon and isotope scattering, and wave-like tunnelling between branches, on forces from r²SCAN", "program": "The DFT code, phono3py 4.13 and FourPhonon 1.3, with our own scripts for the force constants", "known_error": "In our test of r²SCAN near 300 K on 44 crystals that are bonded in three dimensions, it lay typically 13% above single crystals' measured values and 50% above polycrystals', and one in ten was off by a factor of 2."}, "notes": ["The conductivity is a mean over directions, for the perfect lattice as it is at 0 K, whether or not that survives to this temperature.", "The force constants were fitted to the forces in 156 randomly displaced supercells, with Born charges found by perturbation theory with r²SCAN.", "The strongest bonds set the cubic forces' share, which says little of a loosely held atom.", "The carriers' medians are weighted by the heat that each mode carries, and that of the free path needn't be the product of the other two. These medians follow whichever modes still carry the heat, so more scattering can raise them.", "The carriers' speed along a direction is only its part that way, and the figures that name no direction are of the mean.", "Branches are counted from the lowest at each wavevector.", "The phonons' mesh has 2,142 wavevectors, and a listed mode's share of the heat is that of all its equivalent wavevectors together. The modes nearest Γ also stand for the longer waves that the mesh misses, so their shares, and those of the lowest frequencies, depend on the mesh.", "Tunnelling between branches is in the conductivity, and is left out of the shares of the heat and of the medians.", "The crystal is taken as perfectly ordered, and any mixing of its elements on one kind of site, as in a solid solution, would usually lower the conductivity, and greatly if their masses differ widely.", "An element's sites are numbered in the order in which the structure lists them.", "Wavevectors q are in the reciprocal axes of the conventional cell.", "The values leave out spin–orbit coupling.", "The remaining notes are on the crystal's structure and ground state.", "The gap of an oxide of Zn, Cd, In or tetravalent Sn in r²SCAN is often half the real one."], "values": {"conductivity_W_per_m_K": 15, "conductivity_by_axis_W_per_m_K": {"a": 16, "b": 7.8, "c": 20}, "isotopically_pure_conductivity_W_per_m_K": 15, "conductivity_in_100_nm_grains_W_per_m_K": 10, "conductivity_by_axis_within_one_100_nm_grain_W_per_m_K": {"a": 11, "b": 5.7, "c": 14}, "frequency_below_which_heat_is_carried_in_100_nm_grains_cm-1": {"50%": 121, "90%": 284}, "percent_of_heat_by_the_lowest_three_branches_in_100_nm_grains": 62, "lattice_thermal_diffusivity_mm2_per_s": 4.7, "isochoric_heat_capacity_MJ_per_m3_K": 3.09, "heat_carriers": {"median_free_path_nm": 25, "median_speed_km_per_s": 3.6, "median_lifetime_ps": 7.2, "percent_of_heat_capacity_that_carries_half_the_heat": 2.2}, "heat_carriers_along_the_best_direction": {"median_speed_km_per_s": 3.4, "median_lifetime_ps": 5.7, "percent_of_heat_capacity_that_carries_half_the_heat": 1.5}, "heat_carriers_along_the_worst_direction": {"median_speed_km_per_s": 2.6, "median_lifetime_ps": 5.2, "percent_of_heat_capacity_that_carries_half_the_heat": 1.1}, "frequency_below_which_heat_is_carried_cm-1": {"50%": 99, "90%": 247}, "percent_of_heat_by_frequency_cm-1": {"0 to 50": 21, "50 to 100": 30, "100 to 150": 22, "150 to 200": 10, "200 to 250": 6, "250 to 300": 3, "300 to 350": 2, "over 350": 5}, "percent_of_heat_by_branch": {"1": 24, "2": 25, "3": 23, "4": 7, "5": 4, "6": 4, "7 to 18": 13}, "modes_that_carry_the_most_heat": [{"branch": 3, "at": "q = (0, 0, 1/17)", "equivalent_wavevectors": 2, "frequency_cm-1": 48, "speed_km_per_s": 7.6, "lifetime_ps": 70, "percent_of_heat": 2.8}, {"branch": 2, "at": "q = (0, 0, 1/17)", "equivalent_wavevectors": 2, "frequency_cm-1": 24, "speed_km_per_s": 3.9, "lifetime_ps": 150, "percent_of_heat": 1.6}, {"branch": 3, "at": "q = (1/9, 0, 0)", "equivalent_wavevectors": 2, "frequency_cm-1": 45, "speed_km_per_s": 8.1, "lifetime_ps": 42, "percent_of_heat": 1.6}, {"branch": 3, "at": "q = (1/9, 1/7, 1/17)", "equivalent_wavevectors": 8, "frequency_cm-1": 69, "speed_km_per_s": 6.9, "lifetime_ps": 15, "percent_of_heat": 1.5}, {"branch": 2, "at": "q = (1/9, 0, 0)", "equivalent_wavevectors": 2, "frequency_cm-1": 23, "speed_km_per_s": 4.0, "lifetime_ps": 160, "percent_of_heat": 1.4}, {"branch": 3, "at": "q = (1/9, 0, 1/17)", "equivalent_wavevectors": 4, "frequency_cm-1": 64, "speed_km_per_s": 7.5, "lifetime_ps": 22, "percent_of_heat": 1.4}, {"branch": 1, "at": "q = (0, 1/7, 1/17)", "equivalent_wavevectors": 4, "frequency_cm-1": 28, "speed_km_per_s": 3.5, "lifetime_ps": 90, "percent_of_heat": 1.4}, {"branch": 2, "at": "q = (1/9, 0, 1/17)", "equivalent_wavevectors": 4, "frequency_cm-1": 37, "speed_km_per_s": 4.3, "lifetime_ps": 65, "percent_of_heat": 1.3}], "heat_capacity_weighted_anharmonic_linewidth_percent_of_frequency": 2.3, "cubic_forces_at_classical_thermal_displacements_percent_of_harmonic": 19, "four_phonon_percent_of_heat_carrying_phonons_scattering": 13, "tunnelling_percent_of_conductivity": 3}, "structure": {"cell": {"a": 6.657, "b": 6.964, "c": 3.187}, "sites": [["In", "2a", 0, 0, 0], ["Sb", "2c", 0.5, 0, 0.5], ["O", "4h", 0.2083, 0, 0.5], ["O", "4i", 0, 0.3173, 0]], "relaxed_in": "r²SCAN", "starting_structure": "a calculated one from the Open Quantum Materials Database"}, "ground_state": {"method": "r²SCAN", "program": "dft", "energy_above_hull_meV_per_atom": 24, "magnetic_order": "none"}, "notes_on_the_results": {"notes": ["The conductivity would be 17% higher without four-phonon scattering, and 1% higher in the relaxation-time approximation.", "Our own correction for the longest sound waves, which phono3py's mesh samples poorly, gives 8% of the conductivity.", "The grains' walls are taken to scatter every phonon. The conductivity in grains includes 0.39 W/(m K) of tunnelling, which was calculated again with the walls' scattering added to the modes' widths. The values by axis within one grain include tunnelling.", "By the fitted force constants, the lowest optical mode at Γ is 100 cm⁻¹, with 100% of its kinetic energy on O (60% on O1 and 40% on O2); and the lowest mode of the waves that double the cell, at the zone-boundary point q = (1, 0, 0), is 69 cm⁻¹, moving the atoms mostly along a, with 43% of its kinetic energy on In, 43% on Sb and 14% on O. A mode can be low because its atoms are heavy, so these shares needn't show which atom is held most loosely.", "A separate calculation of its harmonic spectrum, by frozen waves, found no imaginary mode at its own wavevectors.", "The remaining notes are on the crystal's structure and ground state.", "The crystal lies 24 meV per atom above another structure of this formula, one from Alexandria in space group P2_1/c."]}, "run_times": {"this_property": ["Drawing of randomly displaced supercells: 1 s on 4 vCPUs (AMD EPYC).", "r²SCAN single point, 158 runs: from 9 s (18 atoms, 24 k-points) to 29 s (30 atoms, 20 k-points) on 4 vCPUs (Intel Xeon), summing to 45 min.", "r²SCAN single point, 2 runs (30 atoms, 36 k-points): 11 to 15 s each on 16 vCPUs (Intel Xeon).", "r²SCAN DFPT permittivity and Born charges with their ground state (6 atoms, 300 k-points, further k-points of its own for the field's response): 13 s on 16 vCPUs (AMD EPYC).", "phono3py and FourPhonon, phonon Boltzmann transport with three-phonon scattering and randomly sampled four-phonon processes, after a fit of force constants to given forces (6 atoms, 2,142 three-phonon q-points): 4.3 min on 16 vCPUs (AMD EPYC).", "Together these used 4.3 vCPU-hours."]}}